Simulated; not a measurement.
{"formula": "Y5Bi", "space_group": "Cmmm", "property": "optical response and colour of a metal", "method": {"name": "r²SCAN", "program": "dft", "known_error": "In our tests on 21 metals, its reflectance near 633 nm missed the measured one by 4 percentage points in the median, but by 19 to 28 in copper, TiN and AuAl₂, and in an earlier test by 38 in VN."}, "notes": ["The spectrum is that of independent particles, without local fields or spin–orbit coupling. The free electrons' damping isn't calculated, but taken as 0.1 eV. The transitions between bands are smeared by 0.1 eV, and their lifetimes, which would smooth peaks and dips, are left out.", "A reflectance is a flat surface's at normal incidence, and the colour is that of its mirror reflection in daylight. They and ε are means over polarisations. The film is free-standing and has that mean ε, and the sunlight is AM1.5G. The sphere is far smaller than the wavelength, and a value for a range is a mean over photon energy.", "These are the figures of the magnetic order that is given, and can change much with that order. The plasma energy and colour can be far off if the moments are false.", "The lowest plasmon is taken as the first energy at which ε₁ rises through zero with an ε₂ under 2, or under 5 if that zero is sharp. The strongest peak of energy loss can lie far higher. Over 8 eV ε₁ often grazes zero, so the plasmon can be many eV wide, and another zero could have counted. Its energy hasn't been tested against measurement.", "The remaining notes are on the crystal's structure and ground state.", "r²SCAN can give a metal moments that are too large, or that the real one lacks, and can choose the wrong order."], "values": {"unscreened_plasma_energy_of_free_electrons_eV": 2.56, "least_unscreened_plasma_energy_over_polarisations_eV": 2.37, "polarisation_of_plasmon_and_onset": "along c", "lowest_plasmon_eV": 12.88, "interband_onset_eV": null, "reflectance_percent": {"450 nm": 47, "550 nm": 46, "633 nm": 50, "650 nm": 51}, "permittivity_at_633_nm": {"ε1": -1.4, "ε2": 14}, "interband_ε2": {"0.5 eV": 49, "0.75 eV": 43, "1 eV": 36, "1.25 eV": 27, "1.5 eV": 23, "2 eV": 14, "3 eV": 12, "5 eV": 5.9}, "plasmonic_quality_−ε1/ε2_at_633_nm": 0.1, "colour_CIELAB": {"L*": 74, "a*": 3, "b*": 0, "C*": 3}, "sunlight_absorbed_by_an_opaque_piece_percent": 45, "daylight_through_a_10_nm_film_percent": 33, "width_of_hyperbolic_range_eV": 0.0, "absorption_of_a_small_sphere_in_water_um2_per_um3": {"400 to 700 nm": 19, "700 to 1350 nm": 6.2}, "mean_interband_ε2_from_800_to_2500_nm": 35}, "structure": {"cell": {"a": 4.859, "b": 15.384, "c": 4.986}, "sites": [["Y", "2a", 0, 0, 0], ["Y", "4i", 0, 0.3278, 0], ["Y", "4j", 0, 0.1613, 0.5], ["Bi", "2c", 0.5, 0, 0.5]], "relaxed_in": "r²SCAN", "starting_structure": "a calculated one from the Alexandria database"}, "ground_state": {"method": "r²SCAN", "program": "dft", "energy_above_hull_meV_per_atom": 130, "magnetic_order": "ferromagnetic"}, "notes_on_the_results": {"notes": ["The free electrons' plasma energy is 2.56 eV (2.4 along a, 2.4 along b and 2.8 along c). The plasmon is given for light polarised along c, where the crystal conducts best. That polarisation's ε₁ first rises through zero at 0.52 eV, but with an ε₂ of 44 that is too damped to count as a plasmon. The lowest zero that is sharp, or has little loss, is the plasmon at 12.88 eV.", "For light polarised along c, the ε₂ of the transitions between bands is already over 1 at 0.3 eV, the lowest energy that is looked at, so no onset is given. A clear window, in which it stays under 1 just above the plasmon, is looked for only where the plasmon lies under 5 eV.", "At 633 nm, by axis, ε is −2.1 + 14i along a, −3.6 + 15i along b and 1.4 + 14i along c. Depending on the polarisation, it reflects 51% along a, 54% along b and 46% along c, a contrast of 8 points.", "The absorption of a small sphere of it in water has no strong, clear peak between 0.5 and 5 eV, but rises to 88 μm² per μm³ by 5 eV. The sphere's plasmon needs ε₁ near −3.5 and a small ε₂.", "From 1.84 eV to 3.17 eV, ε₁ is negative for one polarisation and positive for another, and that is the widest of several such stretches. But to count as hyperbolic it has to be larger in size than ε₂ in both, and no such range is 0.05 eV wide. Within that stretch it comes nearest at 2.70 eV, where ε is 2.7 + 13i along a, −2.4 + 12i along b and −0.62 + 14i along c."]}, "run_times": {"this_property": ["r²SCAN single point with independent-particle optics (6 atoms, 480 k-points, 120-point k-mesh for the optics, 113 bands, k·p interpolation between the k-points, spin-polarised): 4.8 min on 4 vCPUs (Intel Xeon)."]}}